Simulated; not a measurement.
{"formula": "Ca2MgRh5B2", "space_group": "P4/mbm", "property": "plasma frequency and Fermi velocity", "method": {"name": "r²SCAN", "program": "The DFT code and BoltzTraP2 26.3.1", "known_error": "In our tests on 28 metals, its plasma frequencies missed the measured ones by 13% in the median and were mostly too high, most of all in the magnets Fe and FeSn, at 1.7 and 2.6 times the measured."}, "notes": ["BoltzTraP2 interpolated the bands from 90 irreducible k-points. The sums over the Fermi surface are at 300 K, without spin–orbit coupling. The plasma frequency is Drude's, unscreened. All electrons are taken to have one mean free path λ, which isn't calculated. Correlations that make electrons heavier are left out."], "structure": {"cell": {"a": 9.768, "c": 3.007}, "sites": [["Ca", "4g", 0.1771, 0.6771, 0], ["Mg", "2a", 0, 0, 0], ["Rh", "2c", 0, 0.5, 0.5], ["Rh", "8j", 0.0697, 0.2264, 0.5], ["B", "4g", 0.3772, 0.8772, 0]], "relaxed_in": "r²SCAN", "starting_structure": "a calculated one from the Alexandria database"}, "values": {"plasma_frequency_eV": 4.2, "rms_fermi_velocity_1e5_m_per_s": 5.48, "resistivity_times_mean_free_path_1e-16_ohm_m2": 16.5, "lowest_plasma_frequency_eV": 2.75, "highest_plasma_frequency_eV": 6.15, "resistivity_times_mean_free_path_along_best_axis_1e-16_ohm_m2": 8.14, "resistivity_times_mean_free_path_along_worst_axis_1e-16_ohm_m2": 34.1}, "ground_state": {"method": "r²SCAN", "program": "dft", "energy_above_hull_meV_per_atom": 0, "magnetic_order": "none"}, "notes_on_the_results": {"notes": ["The plasma frequency is 2.75 eV in the ab plane and 6.15 along c, with a root mean square of 4.20. On their own k-mesh, these sums have 0.32 states per eV and atom at the Fermi level.", "The resistivity times λ is 34.1 × 10⁻¹⁶ Ω m² in the ab plane and 8.14 along c, with a harmonic mean of 16.5."]}, "run_times": {"this_property": ["r²SCAN single point with band energies, 3 runs (20 atoms, 144 k-points): from 12 s (bands at 42 k-points) to 29 s (bands at 320 k-points) on 16 vCPUs (Intel Xeon), summing to 63 s.", "BoltzTraP2, band interpolation and Boltzmann transport, 2 runs (20 atoms, 13 bands): 4 s (42 irreducible k-points) and 4 s (90 irreducible k-points) on 4 vCPUs (AMD EPYC).", "Together these used 17 vCPU-minutes."]}}